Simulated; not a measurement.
{"formula": "MgPd8Sb2", "space_group": "Immm", "property": "orbital make-up of the electronic states", "method": {"name": "r²SCAN, with Löwdin's projections of the states", "program": "our DFT code", "known_error": "In our tests on 61 crystals, our DFT code and VASP agreed within 0.05 eV on a centre and 1 point on a share nine times in ten, but another choice of orbitals often changes a share by 10 to 60% of itself, and typically moves a centre by 0.1 eV, or by 0.3 for an early metal's d and 0.7 for a metal's p."}, "notes": ["Our DFT code projects the states on free atoms' orbitals, made orthogonal by Löwdin's method, and our own script averages over energy, so counts and shares are approximate.", "A shell's centre is the mean energy of the middle 80% of its filled states, over all its element's atoms, and its marks are the means around their 10% and 90% points. Its count includes its share of the bonds, so a formally empty shell has one too.", "Energies are from the Fermi level, and states are counted down to −12 eV, or −17 for Sb 5s and Sb 5p. A shell may have gaps between its marks, so its centre is a mean and needn't be a level. Weight in a distant band can pull a mark far out, and the centre too.", "Densities of states are of both spins, and are converged to about 5%, except beside narrow peaks and in dips. Those at the Fermi level are averaged over about 0.1 eV, so beside a steep edge they take in its tail.", "The rest of the states lies in shells that aren't named, such as most elements' outer s, or in no orbital, as between the atoms. Most metals' empty p shells aren't projected on, so their neighbours' counts and shares take in part of that weight.", "These states are calculated without spin–orbit coupling, which would split Sb 5p."], "structure": {"cell": {"a": 4.115, "b": 7.344, "c": 12.052}, "sites": [["Mg", "2a", 0, 0, 0], ["Pd", "4h", 0, 0.2097, 0.5], ["Pd", "4j", 0.5, 0, 0.1472], ["Pd", "8l", 0, 0.2675, 0.1625], ["Sb", "4i", 0, 0, 0.3189]], "relaxed_in": "r²SCAN", "starting_structure": "a calculated one from the Alexandria database"}, "values": {"filled_shells": {"Pd 4d": {"electrons_per_atom": 9.4, "centre_eV": -2.97, "lower_mark_eV": -4.9, "upper_mark_eV": -1.3}, "Sb 5s": {"electrons_per_atom": 1.5, "centre_eV": -10.4, "lower_mark_eV": -11.5, "upper_mark_eV": -2.9}, "Sb 5p": {"electrons_per_atom": 3.2, "centre_eV": -4.64, "lower_mark_eV": -6.3, "upper_mark_eV": -1.0}}, "states_at_the_fermi_level_per_eV_per_atom": 0.29, "mean_states_per_eV_per_atom_in_ranges_from_the_fermi_level": {"−1.5 to 0 eV": 0.71, "−0.3 to 0 eV": 0.29, "0 to 0.3 eV": 0.3, "0 to 1.5 eV": 0.36}, "shares_at_the_fermi_level_percent": {"Pd 4d": 51, "Sb 5p": 23, "Sb 5s": 3, "the rest": 22}, "states_at_the_fermi_level_per_eV_per_atom_of_its_element": {"Pd 4d": 0.2, "Sb 5s": 0.053, "Sb 5p": 0.37}}, "ground_state": {"method": "r²SCAN", "program": "our DFT code", "energy_above_hull_meV_per_atom": 8, "magnetic_order": "none"}, "notes_on_the_results": {"notes": ["Within 1.5 eV of the Fermi level the density of states, per eV and atom and averaged over about 0.1 eV, is highest (1.55) at the lower end of that range. Within 1.5 eV of the Fermi level it is lowest (0.29) at −0.05 eV."]}, "run_times": {"this_property": ["Our DFT code, r²SCAN single point with density of states (11 atoms, 9×9×9 k-mesh, 17×17×17 k-mesh for the density of states): 73 s on 16 vCPUs (AMD EPYC)."]}}